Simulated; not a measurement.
{"subject": "A step of wet etching: the Si–Si bond of SiH₂(OH)–SiH₂CH₃, attacked in water by HF, with 3 further water molecules", "context": "The cluster is a free molecule that stands for one site of carbon-doped silicon, with no lattice to hold it. The etchant is met in dilute HF. Clusters and etchants are crossed systematically, so this needn't be a workable etch, and one step's rate isn't a film's etch rate.", "cluster_smiles": "C[SiH2:2][SiH2:1]O", "etchant_smiles": "[FH:3]", "numbered_atoms": "1 is the centre, 2 leaves it, and 3 or an atom like it attacks. Protons on N, O, S and halogens are free to move, so the names are of the starting forms.", "total_charge": 0, "method": {"search": "A learned potential (OrbMol-v2), with a correction for the solvent that we fitted to DFT, searched at random for the complexes, intermediates and saddles, with protons passing directly or by way of the other molecules. It kept only paths on which the named etchant breaks the named bond, though a water may bind the centre too, and which leave the cluster's other bonds whole. So an attack by another of the molecules, on another bond or on a capping group may be faster. Most of that search ran on a quicker network that we taught to copy the potential, which then refined the lowest. All structures are closed shells, so no path by way of radicals, or of the solid's own electrons and holes, was searched.", "structures_and_vibrations": "B3LYP-D4 in PySCF, in a C-PCM continuum of water with SMD's radii (but at least 2 Å for metals), then converged the lowest candidates, followed each saddle downhill to both its ends by relaxations in short steps, and gave the vibrations, by differences of its forces. Its basis is def2-SVP on H to F, and def2-TZVP on heavier atoms without the main groups' f functions, with diffuse functions on N, chalcogens and halogens. Every structure, vibration and energy here is from DFT or beyond. ", "energies": "Final energies are single points by PySCF, in the def2-TZVPD basis with density fitting, in SMD's continuum of water at 25 °C, with SMD18's radii for Br and I and at least 2 Å for each metal. Elements past Kr have def2's scalar-relativistic core potentials, and there is no other relativity, no spin–orbit coupling and no counterpoise correction. The second continuum is C-PCM, with 1.2 times the van der Waals radii (1.32 Å for H, and at least 2.4 Å for metals) and no surface tensions. The values in a vacuum are on the same structures. There most ions with two or more negative charges don't bind their last electrons, which only the basis holds in. CCSD(T) is a composite estimate of its basis limit in a vacuum, with ωB97M-V's solvation energy added: Hartree–Fock in quadruple zeta, MP2's correlation extrapolated from triple and quadruple zeta (both by PySCF), and Psi4's DLPNO-CCSD(T) less its local MP2 in triple zeta, with its normal cut-offs, but for a tight one on pairs and looser ones on triples. The bases are jun-cc-pV(n+d)Z for H, B to F and Al to Cl, cc-pwCVnZ for the d block, and aug-cc-pwCVnZ less its highest diffuse shell for the heavier p block, with core potentials from Cu on. The d block's outer cores and the heavier p block's d shells are correlated, and other cores are frozen. On 14 small reactions of ours, the local approximation was 0.014 eV (0.6% of their mean size) from canonical CCSD(T) on average, and at most 0.04 eV (3%), and bound every complex a little too weakly.", "charges_and_bond_orders": "Charges, Wiberg's bond orders (both in intrinsic atomic orbitals) and frontier levels are ωB97M-V's in SMD. Atoms are numbered by their lines in that point's own structure, and angles are in degrees.", "free_energies": "A free energy adds to each method's energy the zero-point and thermal terms of a rigid rotor and harmonic oscillator, with Grimme's free-rotor entropy for soft modes, at 1 mol/L. Each state is the lowest arrangement that was found for it, with no symmetry number or entropy of conformers, so values are for one bond. Changes of conformer and of hydrogen bonds, the moves of protons away from an intermediate's centre or within the reactants' and products' complexes, and a metal's uptake of water are all taken to be fast.", "barriers_and_rates": "The barrier is the largest rise in free energy along the path, from the separate reactants, their complex, or any intermediate that is reached before that rise's top. B3LYP-D4, with estimated thermal terms, judges which minima off the path are so reached. But where such a minimum seemed deep enough to raise the barrier, and its way in lay within about 30 kJ/mol of that top, ωB97M-V at 25 °C settles it for all methods. Every method's barrier is along the path that is lowest by ωB97M-V, which needn't be its own lowest. Rates are Eyring's, with no tunnelling or recrossing. The continuum is that of pure water at 25 °C at every temperature, which is a rough stand-in for a hot or concentrated bath, and its own entropy is counted in the energy. Bringing molecules together costs a gas's entropy here, so a barrier from the separate reactants probably grows too fast with temperature, by roughly 15 kJ/mol in 100 K, and these rates give no reliable activation energy."}, "known_errors": "These calculations missed their check against measurements, in every method. On 31 measured rates of molecules in water, ωB97M-V's barriers are 13 kJ/mol (17%) off on average, which is over a hundredfold in rate. It orders 49 of 53 clearly different pairs of molecules' rates rightly, but its differences are about as far off as the measured ones are large. Against 19 etch rates of Si, Ge and their compounds, each taken as one site's barrier, it's 27 kJ/mol (30%) off, and orders only 16 of 21 clear pairs rightly, so it doesn't predict selectivities. Its 22 activation energies are 30 kJ/mol (51%) too low on average. No molecule tested an oxidation, fluoride's attack on Si, or any bond of Si or Ge but Si–O, and nothing tested HfO₂, ZrO₂, a low-k film or any III–V compound but AlN. For Si–Si and Si–H bonds, ωB97M-V's barriers are 4 kJ/mol (5%) off on average against five etch rates of silicon, in baths with no oxidant. In our own tests, three new searches in place of the one, with an earlier and less thorough way of following them up, moved 102 barriers by 4 kJ/mol (6%) on average, 13 of them by over 10, and by at most 26. Converging and vibrating the structures again in a triple-zeta basis on every atom moved 21 smaller cases' barriers by 1.2 kJ/mol (1.4%) on average, and by at most 4. The forces leave out the grid's response. Adding it, on a finer grid, moved 34 structures' free energies by 0.3 kJ/mol on average (0.4% of a typical barrier), and by at most 3.", "separate_reactants": {"about": "The zero of every level is the cluster alone at 1 mol/L, and the etchant together with its waters at 1 mol/L, each in the continuum.", "cluster": {"centre": "Si3", "centre's_charge": 0.85, "centre's_neighbours": [{"atoms": "Si3–Si2", "group": "SiH₂(C), which leaves", "length_ang": 2.35, "bond_order": 0.95, "charge": 0.59}, {"atoms": "Si3–O4", "group": "OH", "length_ang": 1.674, "bond_order": 0.74, "charge": -0.92, "hydrogen_bonds_accepted": 0, "angle_from_the_leaving_atom": 112}, {"atoms": "Si3–H10", "group": "H", "length_ang": 1.485, "bond_order": 0.93, "charge": -0.16, "angle_from_the_leaving_atom": 112}, {"atoms": "Si3–H11", "group": "H", "length_ang": 1.491, "bond_order": 0.9, "charge": -0.18, "angle_from_the_leaving_atom": 110}], "highest_filled_eV": -9.554, "lowest_empty_eV": 0.855}, "etchant_with_its_waters": {"molecules": "HF + 3 H₂O", "highest_filled_eV": -11.694}}, "mechanism": "associative: the centre takes a new group, and the bond breaks afterwards", "lowest_path_found": [{"point": "the reactants' complex", "molecules": "Si₂CH₈O + HF + 3 H₂O", "free_energy_at_25_C_kJ_per_mol": {"ωB97M-V": 21.5, "PBE0-D3(BJ)": 15.8, "r²SCAN-D4": 16.8, "LC-ωPBE-D3(BJ)": 20.4, "CCSD(T)": 24.3, "ωB97M-V in C-PCM": 23.0}, "energy_without_thermal_terms_by_ωB97M-V_kJ_per_mol": -31.3, "centre": "Si3", "centre's_charge": 0.84, "centre's_neighbours": [{"atoms": "Si3–Si2", "group": "SiH₂(C), which leaves", "length_ang": 2.352, "bond_order": 0.95, "charge": 0.58}, {"atoms": "Si3–O4", "group": "OH", "length_ang": 1.67, "bond_order": 0.74, "charge": -0.9, "hydrogen_bonds_accepted": 1, "angle_from_the_leaving_atom": 112}, {"atoms": "Si3–H14", "group": "H", "length_ang": 1.486, "bond_order": 0.93, "charge": -0.15, "angle_from_the_leaving_atom": 111}, {"atoms": "Si3–H15", "group": "H", "length_ang": 1.491, "bond_order": 0.91, "charge": -0.17, "angle_from_the_leaving_atom": 110}]}, {"point": "saddle 1", "what": "Between the two ends of its descents, Si3–F5 forms, H18 moves from F5 to O6 and H21 moves from O6 to O7.", "unstable_mode_per_cm": "555i", "that_mode_mostly_changes": ["O6–H21", "O7–H21"], "free_energy_at_25_C_kJ_per_mol": {"ωB97M-V": 57.4, "PBE0-D3(BJ)": 58.0, "r²SCAN-D4": 50.7, "LC-ωPBE-D3(BJ)": 56.5, "CCSD(T)": 74.2, "ωB97M-V in C-PCM": 66.4}, "energy_without_thermal_terms_by_ωB97M-V_kJ_per_mol": 2.2, "note": "By ωB97M-V, with the thermal terms, it lies under a neighbouring minimum, and so is no barrier from that side.", "centre": "Si3", "centre's_charge": 0.86, "centre's_neighbours": [{"atoms": "Si3–Si2", "group": "SiH₂(C), which leaves", "length_ang": 2.355, "bond_order": 0.94, "charge": 0.55}, {"atoms": "Si3–O4", "group": "OH", "length_ang": 1.785, "bond_order": 0.55, "charge": -0.92, "hydrogen_bonds_accepted": 1, "angle_from_the_leaving_atom": 99}, {"atoms": "Si3–F5", "group": "F", "length_ang": 1.991, "bond_order": 0.29, "charge": -0.66, "hydrogen_bonds_accepted": 1, "angle_from_the_leaving_atom": 83}, {"atoms": "Si3–H14", "group": "H", "length_ang": 1.487, "bond_order": 0.91, "charge": -0.18, "angle_from_the_leaving_atom": 116}, {"atoms": "Si3–H15", "group": "H", "length_ang": 1.483, "bond_order": 0.9, "charge": -0.19, "angle_from_the_leaving_atom": 124}], "other_changing_bonds": [{"atoms": "F5–H18", "length_ang": 1.502, "bond_order": 0.17}, {"atoms": "O6–H21", "length_ang": 1.232, "bond_order": 0.4}, {"atoms": "O7–H21", "length_ang": 1.191, "bond_order": 0.44}]}, {"point": "intermediate 1", "what": "an adduct", "molecules": "Si₂CH₈OF⁻ + H₃O⁺ + 2 H₂O", "free_energy_at_25_C_kJ_per_mol": {"ωB97M-V": 61.0, "PBE0-D3(BJ)": 62.2, "r²SCAN-D4": 55.4, "LC-ωPBE-D3(BJ)": 60.8, "CCSD(T)": 76.9, "ωB97M-V in C-PCM": 71.6}, "energy_without_thermal_terms_by_ωB97M-V_kJ_per_mol": -1.7, "centre": "Si3", "centre's_charge": 0.88, "centre's_neighbours": [{"atoms": "Si3–Si2", "group": "SiH₂(C), which leaves", "length_ang": 2.36, "bond_order": 0.94, "charge": 0.54}, {"atoms": "Si3–O4", "group": "OH", "length_ang": 1.814, "bond_order": 0.51, "charge": -0.91, "hydrogen_bonds_accepted": 1, "angle_from_the_leaving_atom": 97}, {"atoms": "Si3–F5", "group": "F", "length_ang": 1.899, "bond_order": 0.33, "charge": -0.67, "hydrogen_bonds_accepted": 1, "angle_from_the_leaving_atom": 85}, {"atoms": "Si3–H14", "group": "H", "length_ang": 1.489, "bond_order": 0.91, "charge": -0.19, "angle_from_the_leaving_atom": 117}, {"atoms": "Si3–H15", "group": "H", "length_ang": 1.486, "bond_order": 0.9, "charge": -0.2, "angle_from_the_leaving_atom": 125}]}, {"point": "saddle 2", "what": "Between the two ends of its descents, Si3–Si2 breaks and H17 moves from O6 to Si2.", "unstable_mode_per_cm": "118i", "that_mode_mostly_changes": ["Si2–Si3", "Si2–H17"], "free_energy_at_25_C_kJ_per_mol": {"ωB97M-V": 103.1, "PBE0-D3(BJ)": 102.9, "r²SCAN-D4": 97.3, "LC-ωPBE-D3(BJ)": 116.4, "CCSD(T)": 114.9, "ωB97M-V in C-PCM": 112.0}, "energy_without_thermal_terms_by_ωB97M-V_kJ_per_mol": 52.2, "centre": "Si3", "centre's_charge": 1.32, "centre's_neighbours": [{"atoms": "Si3–Si2", "group": "SiH₂(C), which leaves", "length_ang": 3.012, "bond_order": 0.31, "charge": 0.12}, {"atoms": "Si3–O4", "group": "OH", "length_ang": 1.67, "bond_order": 0.71, "charge": -0.89, "hydrogen_bonds_accepted": 1, "angle_from_the_leaving_atom": 91}, {"atoms": "Si3–F5", "group": "F", "length_ang": 1.659, "bond_order": 0.54, "charge": -0.63, "hydrogen_bonds_accepted": 0, "angle_from_the_leaving_atom": 168}, {"atoms": "Si3–H14", "group": "H", "length_ang": 1.473, "bond_order": 0.86, "charge": -0.21, "angle_from_the_leaving_atom": 84}, {"atoms": "Si3–H15", "group": "H", "length_ang": 1.474, "bond_order": 0.85, "charge": -0.19, "angle_from_the_leaving_atom": 68}], "other_changing_bonds": [{"atoms": "Si2–H17", "length_ang": 2.184, "bond_order": 0.21}, {"atoms": "O6–H17", "length_ang": 1.049, "bond_order": 0.63}]}, {"point": "the products' complex", "molecules": "SiH₃OF + SiCH₆ + 3 H₂O", "free_energy_at_25_C_kJ_per_mol": {"ωB97M-V": -106.1, "PBE0-D3(BJ)": -83.2, "r²SCAN-D4": -97.0, "LC-ωPBE-D3(BJ)": -90.1, "CCSD(T)": -102.3, "ωB97M-V in C-PCM": -107.5}, "energy_without_thermal_terms_by_ωB97M-V_kJ_per_mol": -151.8, "centre": "Si3", "centre's_charge": 1.45, "centre's_neighbours": [{"atoms": "Si3–Si2", "group": "SiH₃(C), which leaves", "length_ang": 3.979, "bond_order": 0, "charge": 0.81}, {"atoms": "Si3–O4", "group": "OH", "length_ang": 1.624, "bond_order": 0.81, "charge": -0.9, "hydrogen_bonds_accepted": 1}, {"atoms": "Si3–F5", "group": "F", "length_ang": 1.63, "bond_order": 0.6, "charge": -0.6, "hydrogen_bonds_accepted": 0}, {"atoms": "Si3–H14", "group": "H", "length_ang": 1.475, "bond_order": 0.88, "charge": -0.2}, {"atoms": "Si3–H15", "group": "H", "length_ang": 1.472, "bond_order": 0.89, "charge": -0.19}], "imaginary_modes_counted_as_real_per_cm": ["11i"]}], "barrier": {"at_25_C_kJ_per_mol": {"ωB97M-V": 103.1, "PBE0-D3(BJ)": 102.9, "r²SCAN-D4": 97.3, "LC-ωPBE-D3(BJ)": 116.4, "CCSD(T)": 114.9, "ωB97M-V in C-PCM": 112.0}, "range_over_the_methods_kJ_per_mol": 19.1, "that_range_as_percent_of_ωB97M-V's_barrier": 19, "by_ωB97M-V_it_runs": "from the separate reactants to saddle 2", "its_parts_by_ωB97M-V_kJ_per_mol": {"energy_in_a_vacuum": 84.2, "the_continuum": -32.0, "zero_point_energy": 4.7, "thermal_enthalpy": 0.4, "minus_T_times_entropy": 45.8}, "the_same_rise_by_the_structures'_B3LYP-D4_kJ_per_mol": 123.2}, "rates": [{"celsius": 25, "barrier_by_ωB97M-V_kJ_per_mol": 103.1, "log10_of_the_rate_per_second_with_1_mol_per_L_of_etchant": {"ωB97M-V": -5.3, "PBE0-D3(BJ)": -5.2, "r²SCAN-D4": -4.3, "LC-ωPBE-D3(BJ)": -7.6, "CCSD(T)": -7.3, "ωB97M-V in C-PCM": -6.8}, "log10_of_the_dilute_rate_constant_from_the_separate_reactants_by_ωB97M-V_L_per_mol_s": -5.3}, {"celsius": 80, "barrier_by_ωB97M-V_kJ_per_mol": 112.3, "log10_of_the_rate_per_second_with_1_mol_per_L_of_etchant": {"ωB97M-V": -3.7, "PBE0-D3(BJ)": -3.7, "r²SCAN-D4": -2.9, "LC-ωPBE-D3(BJ)": -5.7, "CCSD(T)": -5.5, "ωB97M-V in C-PCM": -5.1}}], "other_minima": [{"point": "intermediate 2", "what": "an adduct", "molecules": "Si₂CH₉OF + 3 H₂O", "free_energy_at_25_C_kJ_per_mol": {"ωB97M-V": 6.8, "PBE0-D3(BJ)": 14.5, "r²SCAN-D4": 14.3, "LC-ωPBE-D3(BJ)": 12.8, "CCSD(T)": 10.9, "ωB97M-V in C-PCM": 8.4}, "energy_without_thermal_terms_by_ωB97M-V_kJ_per_mol": -47.9, "centre": "Si3", "centre's_charge": 0.88, "centre's_neighbours": [{"atoms": "Si3–Si2", "group": "SiH₂(C), which leaves", "length_ang": 2.349, "bond_order": 0.96, "charge": 0.59}, {"atoms": "Si3–O4", "group": "OH₂", "length_ang": 2.353, "bond_order": 0.2, "charge": -0.77, "hydrogen_bonds_accepted": 0, "angle_from_the_leaving_atom": 84}, {"atoms": "Si3–F5", "group": "F", "length_ang": 1.69, "bond_order": 0.51, "charge": -0.65, "hydrogen_bonds_accepted": 0, "angle_from_the_leaving_atom": 102}, {"atoms": "Si3–H14", "group": "H", "length_ang": 1.479, "bond_order": 0.92, "charge": -0.17, "angle_from_the_leaving_atom": 118}, {"atoms": "Si3–H15", "group": "H", "length_ang": 1.48, "bond_order": 0.92, "charge": -0.17, "angle_from_the_leaving_atom": 118}]}], "net_reaction": {"about": "That bond's reaction with the neutral reagent, between separate molecules in the continuum with no explicit water, each at 1 mol/L but for water, which is pure. Against eight measured equilibria, ωB97M-V's net reactions are 28 kJ/mol (109%) too favourable for the four in which HF replaces a borate's OH, and 6 (47%) off on average for the rest. Against the NBS tables (Wagman et al., J. Phys. Chem. Ref. Data 11, Suppl. 2, 1982), ωB97M-V in SMD hydrates a lone HF 14 kJ/mol (43%) too weakly, and a water 4 kJ/mol (16%) too strongly, which by itself makes the side with HF too high.", "smiles": "C[SiH2][SiH2]O + F >> C[SiH3] + O[SiH2]F", "free_energy_at_25_C_kJ_per_mol": {"ωB97M-V": -156.4, "PBE0-D3(BJ)": -133.1, "r²SCAN-D4": -150.8, "LC-ωPBE-D3(BJ)": -140.4, "CCSD(T)": -151.6, "ωB97M-V in C-PCM": -158.3}, "energy_without_thermal_terms_by_ωB97M-V_kJ_per_mol": -150.9}, "other_saddles_or_held_points": {"about": "These are the structures' own B3LYP-D4 energies, with no thermal terms, above the reactants' complex. None is on the paths above.", "list": [{"between": ["the reactants' complex", "an adduct"], "is_a_saddle": true, "energy_kJ_per_mol": 54.7, "changing_bonds_ang": ["Si–O 2.15", "O–H 1.14", "F–H 1.38", "O–H 1.29", "O–H 1.06"]}, {"between": ["intermediate 2", "intermediate 1"], "is_a_saddle": true, "energy_kJ_per_mol": 55.6, "changing_bonds_ang": ["O–H 1.21", "O–H 1.21", "O–H 1.02", "O–H 1.56"]}, {"between": ["an adduct", "a side reaction's product"], "is_a_saddle": true, "energy_kJ_per_mol": 56.2, "changing_bonds_ang": ["Si–O 2.12", "F–H 1.37", "O–H 1.06", "O–H 1.28", "O–H 1.15"]}, {"between": ["the reactants' complex", "intermediate 2"], "is_a_saddle": true, "energy_kJ_per_mol": 60.0, "changing_bonds_ang": ["Si–F 1.98", "O–H 1.54", "F–H 1.46", "O–H 1.03", "O–H 1.22", "O–H 1.03", "O–H 1.20"]}, {"between": ["the products' complex", "an intermediate with the bond broken and a new group on the centre"], "is_a_saddle": true, "energy_kJ_per_mol": 101.3, "changing_bonds_ang": ["Si–H 2.22", "O–H 1.20", "O–H 1.22", "O–H 1.04"]}, {"between": ["intermediate 1", "an intermediate with the bond broken and a new group on the centre"], "is_a_saddle": true, "energy_kJ_per_mol": 114.9, "changing_bonds_ang": ["Si–Si 3.42", "O–H 1.46", "O–H 1.05"]}, {"between": ["the products' complex", "intermediate 2"], "is_a_saddle": true, "energy_kJ_per_mol": 118.5, "changing_bonds_ang": ["Si–Si 3.05", "O–H 1.53", "O–H 1.40", "O–H 1.08", "O–H 1.03"]}]}, "starts_in_the_search": 8342, "series": ["SiH₂(OH) bound to a substituted Si, in which what changes is the group that leaves", "SiH₂(OH)–SiH₂CH₃ with each etchant"], "structures_ang": {"the separate cluster": ["C 1.801 -0.253 -0.047", "Si 0.369 0.837 -0.577", "Si -1.688 -0.167 -0.044", "O -1.810 -0.515 1.590", "H 1.757 -1.226 -0.563", "H 1.761 -0.438 1.039", "H 2.768 0.222 -0.281", "H 0.449 2.168 0.091", "H 0.403 1.080 -2.048", "H -2.842 0.726 -0.317", "H -1.876 -1.412 -0.843", "H -1.093 -1.023 2.000"], "the reactants' complex": ["C -1.971 -0.734 -1.273", "Si -1.057 -1.809 -0.037", "Si 1.260 -1.855 -0.435", "O 1.945 -0.335 -0.345", "F -0.914 2.772 -0.084", "O 0.859 1.613 -1.814", "O -0.647 1.697 2.047", "O 1.888 0.911 2.095", "H -3.058 -0.772 -1.096", "H -1.642 0.313 -1.186", "H -1.774 -1.074 -2.302", "H -1.297 -1.314 1.350", "H -1.558 -3.214 -0.090", "H 1.972 -2.665 0.588", "H 1.542 -2.459 -1.770", "H 1.547 0.382 -0.917", "H -0.813 2.299 0.829", "H 0.183 2.041 -1.243", "H 0.359 1.246 -2.559", "H -1.208 0.906 2.108", "H 0.298 1.365 2.115", "H 2.102 0.261 2.782", "H 1.984 0.428 1.238"], "saddle 1": ["C 0.450 -1.912 1.886", "Si -0.444 -0.274 1.646", "Si 0.860 1.368 0.575", "O 2.308 0.383 0.229", "F -0.816 2.437 0.686", "O -2.042 1.699 -1.388", "O -1.216 -0.429 -2.197", "O 1.268 -1.111 -1.768", "H -0.171 -2.635 2.440", "H 0.706 -2.355 0.910", "H 1.388 -1.765 2.446", "H -1.709 -0.520 0.893", "H -0.871 0.246 2.982", "H 1.478 2.399 1.451", "H 0.755 1.713 -0.863", "H 2.671 -0.118 0.975", "H 1.792 -0.973 -2.572", "H -1.592 2.020 -0.531", "H -2.988 1.604 -1.191", "H -1.735 -1.141 -1.787", "H -1.602 0.613 -1.768", "H 1.747 -0.610 -1.049", "H -0.237 -0.640 -2.006"], "intermediate 1": ["C 0.374 -1.899 1.805", "Si -0.465 -0.219 1.675", "Si 0.826 1.433 0.591", "O 2.241 0.371 0.188", "F -0.717 2.528 0.758", "O -2.044 1.674 -1.372", "O -1.140 -0.579 -2.137", "O 1.272 -1.045 -1.796", "H -0.245 -2.619 2.364", "H 0.562 -2.312 0.801", "H 1.345 -1.810 2.319", "H -1.781 -0.395 0.989", "H -0.805 0.260 3.051", "H 1.564 2.388 1.464", "H 0.743 1.773 -0.853", "H 2.593 -0.160 0.918", "H 1.768 -0.814 -2.597", "H -1.620 2.040 -0.552", "H -2.987 1.585 -1.163", "H -1.627 -1.269 -1.653", "H -1.482 0.344 -1.794", "H 1.711 -0.537 -1.037", "H -0.086 -0.738 -1.970"], "saddle 2": ["C -0.220 2.617 1.268", "Si 0.313 0.854 1.792", "Si -1.846 -0.544 0.224", "O -1.272 -2.040 0.693", "F -3.239 -1.096 -0.489", "O 1.664 -0.816 -0.577", "O 1.364 0.793 -2.570", "O 0.590 -3.093 -1.113", "H -1.284 2.638 0.976", "H 0.366 2.931 0.386", "H -0.074 3.375 2.055", "H -0.330 0.645 3.148", "H 1.756 1.057 2.226", "H -1.206 0.095 -0.938", "H -2.399 0.323 1.280", "H 1.939 1.573 -2.501", "H 1.059 -0.423 0.185", "H -0.548 -1.991 1.337", "H 1.562 -0.181 -1.374", "H 1.279 -1.731 -0.844", "H 0.459 1.145 -2.539", "H 0.298 -3.181 -2.034", "H -0.230 -2.949 -0.590"], "the products' complex": ["C -0.576 0.398 -2.109", "Si -1.553 -1.123 -1.641", "Si -1.521 -0.631 2.308", "O -0.138 -0.204 1.572", "F -1.314 -0.580 3.923", "O 0.679 2.215 1.033", "O 2.027 -1.303 0.246", "O 2.757 1.262 -0.450", "H 0.181 0.153 -2.871", "H -0.061 0.812 -1.230", "H -1.242 1.174 -2.520", "H -2.546 -0.817 -0.576", "H -2.303 -1.658 -2.809", "H -2.624 0.307 2.028", "H -1.812 -2.037 1.985", "H 0.125 0.761 1.418", "H 1.029 2.691 1.801", "H 1.472 1.976 0.484", "H -0.666 -2.205 -1.137", "H 1.208 -1.046 0.728", "H 2.608 1.404 -1.398", "H 1.720 -1.855 -0.489", "H 2.549 0.307 -0.297"], "intermediate 2": ["C 0.987 0.890 1.523", "Si -0.583 1.758 0.973", "Si -2.476 0.368 0.989", "O -1.270 -0.882 -0.599", "F -3.458 1.136 2.130", "O 0.687 -2.571 0.353", "O 2.373 -1.344 -1.442", "O 0.385 0.299 -2.520", "H 1.249 0.082 0.824", "H 1.827 1.602 1.562", "H 0.859 0.451 2.525", "H -0.402 2.302 -0.404", "H -0.843 2.930 1.860", "H -3.386 0.428 -0.176", "H -2.370 -0.959 1.634", "H -0.611 -1.498 -0.193", "H -0.773 -0.425 -1.314", "H 1.381 -2.162 -0.222", "H 0.939 -2.330 1.257", "H 3.064 -0.797 -1.039", "H 1.744 -0.705 -1.846", "H 0.204 0.167 -3.465", "H 0.475 1.260 -2.411"]}, "run_times": ["search by a learned potential (OrbMol-v2) plus a model of solvation, 3 runs (11 to 23 atoms): 21 to 827 s each on 16 vCPUs (AMD EPYC).", "convergence of saddles, with the descents to their ends, by B3LYP-D4 in C-PCM water, in PySCF, 12 runs (23 atoms): 79 to 610 s each on 8 vCPUs (AMD EPYC, Intel Xeon).", "relaxation of the lowest candidates by B3LYP-D4 in C-PCM water, in PySCF, 4 runs (23 atoms): 175 to 622 s each on 8 vCPUs (AMD EPYC, Intel Xeon).", "vibrations by B3LYP-D4 in C-PCM water, in PySCF, 6 runs (23 atoms): 376 to 530 s each on 16 vCPUs (AMD EPYC).", "def2-TZVPD single points in PySCF, in four functionals in SMD water, and in ωB97M-V also in C-PCM and a vacuum, 16 runs (2 to 23 atoms): 11 to 651 s each on 4 vCPUs (AMD EPYC, Intel Xeon).", "relaxation of the lowest candidates by B3LYP-D4 in C-PCM water, in PySCF, 5 runs (2 to 12 atoms): 12 to 117 s each on 4 vCPUs (AMD EPYC, Intel Xeon).", "vibrations by B3LYP-D4 in C-PCM water, in PySCF, 5 runs (2 to 12 atoms): 7 to 156 s each on 4 vCPUs (AMD EPYC, Intel Xeon).", "search by a learned potential (OrbMol-v2) plus a model of solvation, 3 runs (2 to 8 atoms): 11 to 99 s each on 4 vCPUs (AMD EPYC, Intel Xeon)."]}